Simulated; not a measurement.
{"formula": "HfNi6Al", "space_group": "P4/mmm", "property": "electric field gradients and quadrupole couplings", "method": {"name": "r²SCAN", "program": "our DFT code", "known_error": "In our tests on 74 crystals, none a known magnet or with a U, 83 quadrupole couplings lay typically 10% from the measured ones, but small ones can be far off, and in four salts with nearly degenerate d orbitals Fe's Mössbauer splittings were mostly 1.6 to 3 times too large."}, "notes": ["The gradients are for atoms at rest. Vzz is the tensor's principal value of largest size. A coupling is the size of eQVzz/h, for the isotope's tabulated quadrupole moment Q (Stone, IAEA, INDC(NDS)-0833, 2021). A site's number counts its element's sites in the structure's order.", "Spin–orbit coupling is left out, which can move the gradients at and beside Hf. In our tests it moved some heavy elements' by next to nothing, and Bi's in Bi₂Se₃ by over half.", "The gradients are those of the magnetic state, whose order, uneven filling of the orbitals or slight distortion can give a site a gradient or an asymmetry that the structure's symmetry forbids. Where it makes a site's atoms differ, the largest is given. An NQR line leaves out the hyperfine field of that order, which would split it."], "caution": "Some of these results are doubtful; see the notes after them.", "values": {"sites": {"Hf": {"Vzz_1e21_V_per_m2": 2.41, "asymmetry": 0.0, "isotope": "177Hf", "quadrupole_coupling_size_MHz": 197, "highest_NQR_line_MHz": 42.1}, "Ni1": {"Vzz_1e21_V_per_m2": -4.02, "asymmetry": 0.0, "isotope": "61Ni", "quadrupole_coupling_size_MHz": 15.7, "highest_NQR_line_MHz": 7.87}, "Ni2": {"Vzz_1e21_V_per_m2": -1.13, "asymmetry": 0.0, "isotope": "61Ni", "quadrupole_coupling_size_MHz": 4.44, "highest_NQR_line_MHz": 2.22}, "Ni3": {"Vzz_1e21_V_per_m2": -2.65, "asymmetry": 0.09, "isotope": "61Ni", "quadrupole_coupling_size_MHz": 10.4, "highest_NQR_line_MHz": 5.2}, "Al": {"Vzz_1e21_V_per_m2": -0.16, "asymmetry": 0.0, "Vzz_axis": "along c", "isotope": "27Al", "quadrupole_coupling_size_MHz": 0.563, "highest_NQR_line_MHz": 0.169}}}, "structure": {"cell": {"a": 3.644, "c": 7.084}, "sites": [["Hf", "1a", 0, 0, 0], ["Ni", "1c", 0.5, 0.5, 0], ["Ni", "1d", 0.5, 0.5, 0.5], ["Ni", "4i", 0, 0.5, 0.2641], ["Al", "1b", 0, 0, 0.5]], "relaxed_in": "r²SCAN", "starting_structure": "a guess, made by putting other elements into another crystal's structure, and relaxing or resizing it with learned potentials"}, "ground_state": {"method": "r²SCAN", "program": "our DFT code", "energy_above_hull_meV_per_atom": 7, "magnetic_order": "ferromagnetic"}, "notes_on_the_results": {"notes": ["By Löwdin's projections, Al's p orbital along the axis of Vzz holds 0.87 electrons, and the two across it 0.85 each on average. These counts move charge from anions to cations, so they compare only between sites with like neighbours, and to about 0.03 electron. In our tests an imbalance of under 0.2 electron followed the gradient poorly.", "The gradient at Ni1, Ni2 and Ni3 is less sure than the known error says. In our repeats of gradients over 0.3 × 10²¹ V/m² that passed our other checks, our DFT code's and VASP's sizes differed by over a quarter at 17 of 48 sites of Ni and 12 of 44 of Ir, against 4% of all others.", "At Hf, Ni1, Ni2 and Ni3, a coarser mesh of k-points may change the gradient by up to a quarter, or by 0.04 × 10²¹ V/m² where it is small.", "The remaining notes are on the crystal's structure and ground state.", "DFT often gives a metal weak moments that the real one lacks, so this one's may not be real."]}, "run_times": {"this_property": ["Our DFT code, r²SCAN single point with electric field gradients, 2 runs (8 atoms, spin-polarised): 47 s (1,960 k-points) and 89 s (3,872 k-points) on 16 vCPUs (AMD EPYC).", "Our DFT code, r²SCAN single point (8 atoms, 968 k-points, spin-polarised): 89 s on 4 vCPUs (AMD EPYC).", "Together these used 42 vCPU-minutes."]}}